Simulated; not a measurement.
{"formula": "YAgCr2O8", "space_group": "I-4", "property": "Seebeck coefficient against doping and temperature", "of": {"carriers": "holes"}, "method": {"name": "Boltzmann equation at a constant relaxation time, on HSE06's bands with spin–orbit coupling, as our own script fitted them to its levels and r²SCAN's", "program": "The DFT code and BoltzTraP2 26.3.1", "known_error": "In our only tests with gaps over 1 eV in r²SCAN, on three oxides and TiCoSb, whose gaps reach 2.2 eV, it fell short of all 14 measured coefficients, typically by a third."}, "notes": ["BoltzTraP2 interpolated the bands from 148 k-points that symmetry leaves distinct, and misses further points near the edges by about 2 meV.", "Each mass is that of one parabolic band with as many holes and the same conductivity or Seebeck coefficient.", "The values without an axis are for grains of all orientations side by side.", "While one sign of carrier conducts, the coefficient depends on how the relaxation time changes with energy, and not on its length. The second set of values has scattering in proportion to the density of states, which in doped crystals missed measurements by more, nearly always falling short, and sometimes had the wrong sign.", "Doping only moves the Fermi level in the static crystal's bands, which is crude at 10²¹ per cm³. Phonon drag and polarons are left out, and whether the crystal can be so doped or so heated isn't calculated.", "The remaining notes are on the crystal's structure and ground state.", "The gap in r²SCAN is typically 20 to 30% too narrow, by our tests."], "caution": "Some of these results are doubtful; see the notes after them.", "values": {"net_doping_per_cm3": [1e+18, 1e+19, 1e+20, 1e+21], "seebeck_coefficient_microvolt_per_K": {"300 K": [742, 544, 346, 157], "600 K": [806, 608, 409, 212], "900 K": [842, 643, 445, 247]}, "seebeck_coefficient_with_scattering_by_density_of_states_microvolt_per_K": {"300 K": [691, 493, 296, 114], "600 K": [776, 578, 380, 186], "900 K": [821, 623, 425, 228]}, "seebeck_coefficient_by_axis_microvolt_per_K": {"a": {"300 K": [742, 544, 346, 157], "600 K": [804, 606, 408, 210], "900 K": [838, 639, 441, 242]}, "c": {"300 K": [744, 546, 348, 157], "600 K": [825, 627, 429, 235], "900 K": [878, 680, 482, 287]}}, "conductivity_over_relaxation_time_1e18_per_ohm_m_s": {"300 K": [0.005, 0.05, 0.49, 4.2], "600 K": [0.003, 0.03, 0.3, 2.7], "900 K": [0.0022, 0.022, 0.21, 2.0]}, "conductivity_over_relaxation_time_by_axis_1e18_per_ohm_m_s": {"a": {"300 K": [0.0069, 0.069, 0.68, 5.8], "600 K": [0.0042, 0.042, 0.41, 3.8], "900 K": [0.0029, 0.029, 0.29, 2.7]}, "c": {"300 K": [0.0011, 0.011, 0.11, 0.97], "600 K": [0.00074, 0.0074, 0.073, 0.68], "900 K": [0.0006, 0.006, 0.06, 0.58]}}, "fermi_level_below_the_valence_band_top_eV": {"300 K": [-0.17, -0.11, -0.05, 0.02], "600 K": [-0.4, -0.28, -0.16, -0.03], "900 K": [-0.64, -0.46, -0.28, -0.1]}, "conductivity_mass_in_electron_masses": {"300 K": [5.7, 5.7, 5.8, 6.7], "600 K": [9.3, 9.3, 9.4, 10], "900 K": [13, 13, 13, 14]}, "seebeck_mass_in_electron_masses": {"300 K": [6.9, 6.9, 6.8, 6.5], "600 K": [5.6, 5.6, 5.6, 5.3], "900 K": [4.9, 4.9, 4.9, 4.8]}, "highest_power_factor_over_relaxation_time_1e10_W_per_m_K2_s": {"300 K": 11, "600 K": 12, "900 K": 12}, "doping_at_that_power_factor_per_cm3": {"300 K": 7e+20, "600 K": 1e+21, "900 K": 1e+21}, "seebeck_coefficient_at_that_power_factor_microvolt_per_K": {"300 K": 181, "600 K": 212, "900 K": 247}, "gap_of_these_bands_eV": 2.37}, "structure": {"cell": {"a": 5.024, "c": 11.407}, "sites": [["Ag", "2a", 0, 0, 0], ["Y", "2c", 0, 0.5, 0.25], ["Cr", "2b", 0, 0, 0.5], ["Cr", "2d", 0, 0.5, 0.75], ["O", "8g", 0.12, 0.2427, 0.4178], ["O", "8g", 0.1363, 0.7453, 0.8254]], "relaxed_in": "r²SCAN", "starting_structure": "a calculated one, made by putting other elements into a structure from the Materials Project or the Crystallography Open Database and relaxing it with the learned potential PET-OMat"}, "ground_state": {"method": "r²SCAN", "program": "dft", "energy_above_hull_meV_per_atom": 7, "magnetic_order": "none"}, "notes_on_the_results": {"notes": ["The holes are so heavy that they may hop rather than move in bands, which the calculation assumes.", "The bands are r²SCAN's, corrected by a fit to HSE06's own levels at 38 k-points. Near the edges the fit misses a point that is left out of it by about 2 meV, on average.", "The bands have a gap of 2.37 eV, against a gap of 1.36 eV in r²SCAN with spin–orbit coupling.", "Within 0.3 eV of their top, the valence bands have maxima at a point near k = (0.1, 0.46, 0.01) (4 valleys, in one spin–orbit branch), at the zone-boundary point k = (0.5, 0, 0.5) (4 valleys, in one spin–orbit branch, 0.04 eV lower), at the zone-boundary point k = (0, 0, 1) (one valley, in one spin–orbit branch, 0.09 eV lower), at a point near k = (0.23, 0.26, 0.01) (4 valleys, in one spin–orbit branch, 0.19 eV lower) and further off at other points. Here k is in the reciprocal axes of the conventional cell. Valleys with a barrier of under 15 meV between them count as one. Where the coupling parts the spins, a valley that is named for a point may lie beside it.", "The highest power factor is sought among the dopings of 10¹⁷ to 10²¹ per cm³ that give the coefficient the carriers' own sign, and leave the Fermi level within 0.5 eV of the gap. At 600 and 900 K it is still rising at one of those limits."]}, "run_times": {"this_property": ["r²SCAN+SOC single point with band energies, 4 runs (12 atoms, 75 k-points): from 9 s (bands at 8 k-points) to 30 s (bands at 136 k-points) on 16 vCPUs, summing to 66 s.", "Gaussian-process model of a hybrid's correction to the bands, 3 runs: 1 to 2 s each on 4 vCPUs (AMD EPYC), summing to 5 s.", "HSE06+SOC single point with band energies, 2 runs (12 atoms, 32 k-points, light settings): 66 s (bands at 18 k-points) and 72 s (bands at 12 k-points) on 16 vCPUs (AMD EPYC).", "BoltzTraP2, band interpolation and Boltzmann transport (12 atoms, 20 bands, 148 irreducible k-points): 9 s on 4 vCPUs (AMD EPYC).", "BoltzTraP2, band interpolation and search for valleys (12 atoms, 20 bands, 148 irreducible k-points): 3 s on 4 vCPUs (AMD EPYC).", "Together these used 56 vCPU-minutes."]}}